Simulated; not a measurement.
{"series": "Capture at the (+2/+1) level of O_i in α-quartz SiO₂, alone and with a neighbouring defect", "what_changes": "the neighbour", "about": "These values are gathered from the members' own records, and the series may have further members that aren't given here. A pair of members is compared in the methods that have both. The methods disagree on it if two put it in opposite orders, each by more than any stated margin, and it's otherwise too close to tell if one is within that margin. Signs are counted likewise. A percentage is null where the mean size is within the margin. Agreement between methods doesn't show that they're right.", "quantities": [{"quantity": "the level above the valence band, in eV", "methods_and_checks": ["DFT, in supercells of 120 to 224 sites, with the screened hybrid HSE06, r²SCAN with 1/ε∞ of exact exchange (DD-r²SCAN), the middle-range hybrid HISS and plain r²SCAN. Each has its own band edges and its own curves, along the line between the two charges' minima. A small v is a vacancy. HSE06's levels passed their lab check, missing 55 measured ones, mostly in Si, Ge and GaN, by 0.13 eV on average (10% of the gap), while HISS's and r²SCAN's failed it. HSE06's differences within a host missed by 0.14 eV, nearly their own mean size, its only three in oxides were about 0.4 eV too shallow, and no gate oxide or silicon nitride was checked."], "members": [{"member": "C_Si–O_i", "note": "Its own record has further notes. It's outside the gap in r²SCAN. The search for starts, in HSE06 or r²SCAN, met a state well under its own lowest C_Si–O_i(+2), at this charge or another, in which the host had rearranged further or another defect had formed. That state wasn't taken as a start.", "HSE06": 0.65, "DD-r²SCAN": 2.21, "HISS": 1.16}, {"member": "Zr_Si–O_i", "note": "Its own record has further notes. In Zr_Si–O_i(+2), Zr has left its site. In Zr_Si–O_i(+1), Zr has left its site.", "HSE06": 0.93, "DD-r²SCAN": 2.55, "HISS": 1.47, "r²SCAN": 0.14}, {"member": "Sn_Si–O_i", "note": "Its own record has further notes. In Sn_Si–O_i(+2), Sn has left its site. In Sn_Si–O_i(+1), Sn has left its site. It's outside the gap in r²SCAN.", "HSE06": 0.65, "DD-r²SCAN": 2.31, "HISS": 1.22, "r²SCAN": -0.16}, {"member": "Hf_Si–O_i", "note": "Its own record has further notes. In Hf_Si–O_i(+2), Hf has left its site. In Hf_Si–O_i(+1), Hf has left its site.", "HSE06": 1.17, "DD-r²SCAN": 2.79, "HISS": 1.74, "r²SCAN": 0.39}]}, {"quantity": "the mean of the two charges' relaxation energies, in eV", "methods_and_checks": ["DFT, in supercells of 120 to 224 sites, with the screened hybrid HSE06, r²SCAN with 1/ε∞ of exact exchange (DD-r²SCAN), the middle-range hybrid HISS and plain r²SCAN. Each has its own band edges and its own curves, along the line between the two charges' minima. A small v is a vacancy. These missed their lab check: 20 in HSE06, mostly in GaN, were too large by 0.17 eV on average (53% of their mean), as an offset and not a factor, though changes within a host were good to 28%."], "members": [{"member": "C_Si–O_i", "note": "Its own record has further notes. HSE06's and r²SCAN's rest on an extended curve.", "HSE06": 1.71, "DD-r²SCAN": 1.92, "HISS": 1.87, "r²SCAN": 1.37}, {"member": "Zr_Si–O_i", "note": "Its own record has further notes. In Zr_Si–O_i(+2), Zr has left its site. In Zr_Si–O_i(+1), Zr has left its site. HSE06's, HISS's and r²SCAN's rest on an extended curve.", "HSE06": 2.15, "DD-r²SCAN": 2.44, "HISS": 2.39}, {"member": "Sn_Si–O_i", "note": "Its own record has further notes. In Sn_Si–O_i(+2), Sn has left its site. In Sn_Si–O_i(+1), Sn has left its site.", "DD-r²SCAN": 2.67}, {"member": "Hf_Si–O_i", "note": "Its own record has further notes. In Hf_Si–O_i(+2), Hf has left its site. In Hf_Si–O_i(+1), Hf has left its site. r²SCAN's rests on an extended curve.", "HSE06": 1.67, "DD-r²SCAN": 1.86, "HISS": 1.82, "r²SCAN": 1.44}]}, {"quantity": "the classical barrier to capturing a hole, in eV, where the level is in the gap and the curves give one under 2.5", "methods_and_checks": ["DFT, in supercells of 120 to 224 sites, with the screened hybrid HSE06, r²SCAN with 1/ε∞ of exact exchange (DD-r²SCAN), the middle-range hybrid HISS and plain r²SCAN. Each has its own band edges and its own curves, along the line between the two charges' minima. A small v is a vacancy. These missed their lab check: half of 16 in HSE06 were 0.12 to 2.3 eV where the measured activation energy is under 0.09, so a high one doesn't show that the real capture is slow."], "members": [{"member": "C_Si–O_i", "note": "Its own record has further notes.", "DD-r²SCAN": 0.04, "HISS": 0.05}, {"member": "Zr_Si–O_i", "note": "Its own record has further notes. In Zr_Si–O_i(+2), Zr has left its site. In Zr_Si–O_i(+1), Zr has left its site. r²SCAN's rests on an extended curve.", "DD-r²SCAN": 0.01}, {"member": "Sn_Si–O_i", "note": "Its own record has further notes. In Sn_Si–O_i(+2), Sn has left its site. In Sn_Si–O_i(+1), Sn has left its site."}, {"member": "Hf_Si–O_i", "note": "Its own record has further notes. In Hf_Si–O_i(+2), Hf has left its site. In Hf_Si–O_i(+1), Hf has left its site. r²SCAN's rests on an extended curve.", "HSE06": 0.03, "HISS": 0.0}]}]}